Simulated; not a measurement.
{"formula": "YAl2", "space_group": "Fd-3m", "property": "the elastic constants, and the bulk, shear and Young's moduli", "method": {"name": "small strains, starting from the crystal as relaxed in r²SCAN", "program": "our DFT code", "run_in": "r²SCAN", "as_run": ["Our DFT code strained the relaxed crystal, in r²SCAN."], "in_general": "The cell is strained slightly along each independent direction, its atoms are relaxed, and the elastic constants are read from the stresses, in the ground state's own method and magnetic order. The moduli are Hill's means for a dense polycrystal at 0 K. They say how a perfect crystal gives at first, and nothing of when it yields or breaks. Our DFT code, VASP or ABINIT gives the forces and stresses, and our own scripts fit the constants to them. Outside our DFT code they also relax the atoms, and they correct VASP's stress for its cutoff."}, "notes": ["Our DFT code strained the relaxed crystal, in r²SCAN."], "structure": {"origin_choice": 2, "cell": {"a": 7.855}, "sites": [["Y", "8a", 0.125, 0.125, 0.125], ["Al", "16d", 0.5, 0.5, 0.5]], "relaxed_in": "r²SCAN", "starting_structure": "a calculated one from the Materials Project"}, "values": {"bulk_modulus_in_GPa": 86, "shear_modulus_in_GPa": 68, "Young's_modulus_in_GPa": 162}, "notes_on_the_results": {"notes": ["Elastic constants in GPa (atoms relaxed under strains of about 2%): C₁₁ = 189, C₁₂ = 33.7, C₄₄ = 62.9.", "A polycrystal, by Hill's mean: bulk modulus 85.6 GPa, shear modulus 68.5 GPa, Young's modulus 162 GPa, Poisson's ratio 0.18."]}, "run_times": {"this_calculation": ["Our DFT code, r²SCAN relaxation in a fixed cell for the elastic constants, 2 runs (6 atoms, 12×12×12 k-mesh, 3 steps): 10 to 17 s each on 16 vCPUs (AMD EPYC)."]}}